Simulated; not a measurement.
{"formula": "TlCuScSe3", "space_group": "P2_1/m", "property": "electric field gradients and quadrupole couplings", "method": {"name": "r²SCAN+rVV10", "program": "dft", "known_error": "In our tests on 74 crystals, 83 quadrupole couplings of various elements lay typically 10% from the measured ones, and within 25% four times in five, though small ones can be far off."}, "notes": ["The gradients are for atoms at rest. Vzz is the tensor's principal value of largest size. A coupling is the size of eQVzz/h, for the isotope's tabulated quadrupole moment Q (Stone, IAEA, INDC(NDS)-0833, 2021). A site's number counts its element's sites in the structure's order.", "Spin–orbit coupling is left out, which can move the gradients at and beside Tl. In our tests it moved some heavy elements' by next to nothing, and Bi's in Bi₂Se₃ by over half.", "We haven't compared a gradient at Tl with measurement, so the known error doesn't cover it."], "caution": "Some of these results are doubtful; see the notes after them.", "values": {"sites": {"Tl": {"Vzz_1e21_V_per_m2": -3.89, "asymmetry": 0.85}, "Cu": {"Vzz_1e21_V_per_m2": -3.84, "asymmetry": 0.71, "Vzz_axis": "towards a neighbouring Se", "isotope": "63Cu", "quadrupole_coupling_size_MHz": 20.4, "highest_NQR_line_MHz": 11.1}, "Sc": {"Vzz_1e21_V_per_m2": 0.71, "asymmetry": 0.6, "isotope": "45Sc", "quadrupole_coupling_size_MHz": 3.8, "highest_NQR_line_MHz": 0.782}, "Se1": {"Vzz_1e21_V_per_m2": 7.27, "asymmetry": 0.97}, "Se2": {"Vzz_1e21_V_per_m2": 4.14, "asymmetry": 0.39}, "Se3": {"Vzz_1e21_V_per_m2": -12.7, "asymmetry": 0.84}}}, "structure": {"cell": {"a": 8.696, "b": 3.844, "c": 9.274, "beta": 110.35}, "sites": [["Tl", "2e", 0.2084, 0.25, 0.2334], ["Cu", "2e", 0.0804, 0.25, 0.593], ["Sc", "2e", 0.6752, 0.25, 0.1486], ["Se", "2e", 0.1134, 0.25, 0.8635], ["Se", "2e", 0.5381, 0.25, 0.8407], ["Se", "2e", 0.7837, 0.25, 0.4652]], "relaxed_in": "r²SCAN+rVV10", "starting_structure": "a calculated one from the Alexandria database"}, "ground_state": {"method": "r²SCAN+rVV10", "program": "dft", "energy_above_hull_meV_per_atom": 33, "magnetic_order": "none"}, "notes_on_the_results": {"notes": ["By Löwdin's projections, Cu's d orbitals hold 9.68 electrons, and dxy + dx²−y² − (dxz + dyz)/2 − dz² is −0.08, with z along the axis of Vzz. These counts move charge from anions to cations, so they compare only between sites with like neighbours, and to about 0.03 electron. A positive imbalance makes Vzz more positive, but uneven p orbitals, which aren't counted, often outweigh it.", "At Tl, Sc, Se1, Se2 and Se3, a coarser mesh of k-points may change the gradient by up to a quarter, or by 0.04 × 10²¹ V/m² where it is small.", "Where the asymmetry is near 1, Vzz's sign and axis say little."]}, "run_times": {"this_property": ["r²SCAN+rVV10 single point with electric field gradients, 2 runs (12 atoms): 20 s (320 k-points) and 38 s (700 k-points) on 16 vCPUs (Intel Xeon).", "r²SCAN+rVV10 single point (12 atoms, 320 k-points): 13 s on 16 vCPUs (AMD EPYC).", "Together these used 19 vCPU-minutes."]}}